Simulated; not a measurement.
{"formula": "Ba3Cu2Si4", "space_group": "C2/m", "property": "plasma frequency and Fermi velocity", "method": {"name": "r²SCAN", "program": "The DFT code and BoltzTraP2 26.3.1", "known_error": "In our tests on 28 metals, its plasma frequencies missed the measured ones by 13% in the median and were mostly too high, most of all in the magnets Fe and FeSn, at 1.7 and 2.6 times the measured."}, "notes": ["BoltzTraP2 interpolated the bands from 686 irreducible k-points. The sums over the Fermi surface are at 300 K, without spin–orbit coupling. The plasma frequency is Drude's, unscreened. All electrons are taken to have one mean free path λ, which isn't calculated. Correlations that make electrons heavier are left out."], "structure": {"cell": {"a": 12.466, "b": 4.121, "c": 8.859, "beta": 91.48}, "sites": [["Ba", "2a", 0, 0, 0], ["Ba", "4i", 0.3338, 0, 0.3358], ["Cu", "4i", 0.3906, 0, 0.7217], ["Si", "4i", 0.0527, 0, 0.3893], ["Si", "4i", 0.2807, 0, 0.938]], "relaxed_in": "r²SCAN", "starting_structure": "a calculated one from the Alexandria database"}, "values": {"plasma_frequency_eV": 2.76, "rms_fermi_velocity_1e5_m_per_s": 3.31, "resistivity_times_mean_free_path_1e-16_ohm_m2": 25.7, "lowest_plasma_frequency_eV": 1.66, "highest_plasma_frequency_eV": 3.54, "resistivity_times_mean_free_path_along_best_axis_1e-16_ohm_m2": 19.2, "resistivity_times_mean_free_path_along_worst_axis_1e-16_ohm_m2": 42.1}, "ground_state": {"method": "r²SCAN", "program": "dft", "energy_above_hull_meV_per_atom": 38, "magnetic_order": "none"}, "notes_on_the_results": {"notes": ["The plasma frequency is 3.54 eV along b, 2.76 at 20° from [10−1] and 1.66 along [101], with a root mean square of 2.76. On their own k-mesh, these sums have 0.67 states per eV and atom at the Fermi level.", "The resistivity times λ is 19.2 × 10⁻¹⁶ Ω m² along b, 24.5 at 22° from [10−1] and 42.1 at 3° from [101], with a harmonic mean of 25.7."]}, "run_times": {"this_property": ["r²SCAN single point with band energies, 5 runs (9 atoms, 240 k-points): from 10 s (bands at 91 k-points) to 19 s (bands at 686 k-points) on 16 vCPUs (AMD EPYC), summing to 78 s.", "BoltzTraP2, band interpolation and Boltzmann transport, 3 runs (9 atoms, 5 bands): from 3 s (91 irreducible k-points) to 4 s (686 irreducible k-points) on 4 vCPUs (AMD EPYC), summing to 10 s.", "Together these used 21 vCPU-minutes."]}}